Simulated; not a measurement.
{"formula": "CsEr2Cu3S5", "space_group": "Cmcm", "property": "refractive index and optical absorption", "method": {"name": "r²SCAN by independent particles, moved to HSE06's gap, without excitons, local fields, phonons or spin–orbit coupling", "program": "our DFT code"}, "notes": ["The 4f electrons of Er are held in the core, so every transition from or to them is missing, and the real crystal can absorb light below these onsets.", "The onsets share the error of HSE06's gap. In our tests on 80 compounds of Cu or Ag, HSE06 missed the measured gap by 0.35 eV on average, and was usually too narrow.", "Coordinates of k are in the reciprocal axes of the conventional cell.", "The remaining notes are on the crystal's structure and ground state.", "Er is calculated as trivalent, with its 4f electrons held in the core, so their moment and levels are left out. Its PAW file is pslibrary's, regenerated with an added f projector that was set by agreement with VASP.", "r²SCAN puts Cu's and Ag's filled d levels too high, so such a compound's gap is typically 0.6 to 1.1 eV too narrow, and can close."], "values": {"refractive_index_at_long_wavelengths": 2.56, "electronic_permittivity": 6.57, "refractive_index_at_589_nm": 2.78, "refractive_index_at_589_nm_by_polarisation": {"along a": 2.74, "along b": 2.75, "along c": 2.85}, "birefringence_at_long_wavelengths": 0.068, "birefringence_at_589_nm": 0.105, "abbe_number": null, "onset_of_direct_absorption_at_1_per_μm_eV": 2.82, "onset_above_band_gap_eV": 0.35, "onset_of_direct_absorption_at_10_per_μm_eV": 3.13, "direct_absorption_at_589_nm_per_μm": 0, "efficiency_of_an_ideal_solar_cell_0.5_μm_thick_by_direct_absorption_percent": 7.8}, "structure": {"cell": {"a": 3.925, "b": 13.977, "c": 16.665}, "sites": [["Cs", "4c", 0, 0.0634, 0.25], ["Er", "8f", 0, 0.1929, 0.5921], ["Cu", "4c", 0, 0.3445, 0.25], ["Cu", "8f", 0, 0.4173, 0.5364], ["S", "4c", 0, 0.7692, 0.25], ["S", "8f", 0, 0.1695, 0.0676], ["S", "8f", 0, 0.4366, 0.1084]], "relaxed_in": "r²SCAN", "starting_structure": "a measured one from the Crystallography Open Database"}, "ground_state": {"method": "r²SCAN", "program": "our DFT code", "energy_above_hull_meV_per_atom": 0, "magnetic_order_without_4f_moments": "none"}, "notes_on_the_results": {"notes": ["Every transition is moved up by 0.72 eV, which makes the least direct gap 2.47 eV, as in HSE06. That is also its band gap.", "The transition across r²SCAN's least direct gap, at the zone-boundary point k = (0, 1, 0), is weak: its Kane energy 2|p|²/m is 0.17 eV, as a mean over polarisations (0.00 along a, 0.50 along b and 0.00 along c). The first transition at that point whose mean Kane energy is 1 eV or more lies 0.97 eV higher.", "Direct absorption that is under 1 per μm, but can still matter in a thick piece, begins at the least direct gap of 2.47 eV.", "Some polarisation reaches 1 per μm at 2.74 eV, and at 2.96 eV all of them do, a spread of 0.22 eV. By axis, it is first reached at 2.96 eV along a, 2.74 eV along b and 2.81 eV along c.", "Up to 9 eV, the mean ε₂, smoothed, has a peak of 8.1 at 3.6 eV.", "The mean index rises by 0.2307 from 656 to 486 nm, for an Abbe number of 7.7, which doesn't count, since the crystal absorbs at or near those wavelengths.", "Sunlight (AM1.5G) offers 6.6 mA/cm² above the band gap of 2.47 eV, of which a film 500 nm thick on a mirror, with no reflection at its front, absorbs 3.9. With only the radiative loss of a perfect absorber with that gap, a film's efficiency would be 7.8%."], "on_the_method": {"known_error": "We have no test with 4f electrons held in the core, and in our tests on 54 other crystals with direct gaps over 1.2 eV, it missed the refractive index measured below the gap by 3% on average."}}, "run_times": {"this_property": ["Our DFT code, HSE06 single point with band energies (22 atoms, 24 k-points, bands at 4 k-points): 4.9 min on 16 vCPUs (AMD EPYC).", "Our DFT code, r²SCAN single point with independent-particle optics, 2 runs (22 atoms, 48 k-points): 54 s (1 k-point for the optics, 56 empty bands) and 17 min (107 empty bands) on 4 vCPUs (AMD EPYC).", "Together these used 2.5 vCPU-hours."]}}